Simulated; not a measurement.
{"material": "Cd on AlN(000-1)", "family": "contacts to nitride semiconductors", "design": {"semiconductor": "AlN", "face": "(000-1)", "contact": "Cd"}, "name": "Cd on AlN(000-1)", "semiconductor": "AlN", "semiconductor_face": "(000-1)", "contact": "Cd", "contact_structure": "hcp", "contact_space_group": "P6_3/mmc", "spin": "none, so any magnetic order is left out", "terminating_element": null, "segregated_element": null, "method": "Periodic cells of alternating semiconductor and contact, each with two interfaces and its own orientation of the contact, which takes the strain. The learned potential PET-MAD chose each cell's endings and arrangement. Our DFT code then relaxed all but the semiconductor's middle in r²SCAN (PAW, 480 eV). A barrier joins r²SCAN's Fermi level to the bulk's HSE06 band edges through the electrostatic potential in that middle, with spin–orbit coupling in the valence edge. It is the named face's, and the interface energy is the mean of that face's and the opposite one's. The interface energy is against the bulk semiconductor and the strained contact, whose strain energy is the learned potential's, at the chemical potentials given, which are in the middle of any range that is left free, and against the pure element for any added atoms. That with no reservoir has each cell at the potentials that favour it least, of those that the two crystals allow. A relaxation has settled once its forces are under 0.12 eV/Å and the next step promises under 0.03 eV, or once they are under 0.35 eV/Å and two steps have gained under 0.03 eV.", "check_against_measurements": {"summary": "This method failed its comparison with measurements on such contacts. Against published electron barriers of 13 contacts on GaN and AlN, it was 1.16 eV off (root mean square), though studies of n-type and p-type layers differ by more than that among themselves. Within one study, the difference between two contacts was 1.00 eV off, which is worse than the 0.42 eV of predicting none. AlGaN₂, BN, most compounds and interface energies are unchecked. That comparison came before the search was made to favour stoichiometric faces, and a rerun of most of its cases was still worse than predicting none. The calculated gaps of GaN and AlN are 3.15 and 5.61 eV, against a measured 3.43 (Liu et al., MRS Proceedings) and 6.02 (Physical Review B 82, 075208, 2010). So these values are this method's, and aren't known to be a real contact's.", "properties": {}}, "notes": ["on this polar face the barrier is rough, as the potential's slope in the semiconductor's middle is followed in a straight line to the face", "every interface is clean and at 0 K; the search lets the outer 3 to 4 Å of each crystal mix, which for a reactive metal can take up most or all of the contact, as that may be only 11 Å thick", "the search is short and can miss the lowest arrangement, and the barriers have no image lowering or band bending", "the k-mesh is shifted to leave out the zone's centre, so states at a band's very edge aren't sampled; a negative barrier means that the Fermi level lies in the band, and its size is rough", "VASP supplied the band edges' small steps from the k-mesh to the true extrema, and the spin–orbit shift", "in choosing the cells, any more or less N than a stoichiometric face has was priced at whichever end of the semiconductor's range of chemical potentials favours it least", "the search could add or remove outer atoms, so the element that meets the contact needn't be the one that usually ends this face"], "electron_barrier_eV": 3.84, "hole_barrier_eV": 1.77, "hse06_band_gap_eV": 5.61, "interface_energy_J_per_m2": 1.78, "interface_energy_with_no_reservoir_J_per_m2": 1.78, "values_are": "means over the cells", "cells_without_a_result": 0, "barrier_standard_error_eV": 0.16, "barrier_standard_error_is": "from the 0.27 eV by which such a contact's cells usually scatter", "chemical_potentials_against_the_elements_eV": {"Al": -1.63, "N": -1.63, "Cd": 0.0}, "cells": [{"contact_face": "(0001)", "contact_strains_percent": [4.7, 4.7], "area_angstrom2": 25.1, "formula": "Al27Cd18N27", "electron_barrier_eV": 3.77, "hole_barrier_eV": 1.83, "interface_energy_J_per_m2": 1.74, "rough_electron_barrier_at_the_opposite_face_eV": 2.2, "k_mesh": [6, 6, 1], "largest_force_eV_per_angstrom": 0.098, "relaxation_settled": true, "thickest_mixed_layer_angstrom": 0.0, "contact_atoms": 18, "contact_atoms_over_3.6_angstrom_from_the_semiconductors": 12, "structure_from_the_learned_potential": {"lattice_angstrom": [[4.659, 2.69, 0.0], [-4.659, 2.69, 0.0], [-1.61, 0.864, 37.751]], "species": ["Cd", "Cd", "Cd", "Cd", "Cd", "Cd", "Al", "Al", "Al", "N", "N", "N", "Al", "Al", "Al", "N", "N", "N", "Al", "Al", "Al", "N", "N", "N", "Al", "Al", "Al", "N", "N", "N", "Al", "Al", "Al", "N", "N", "N", "Al", "Al", "Al", "N", "N", "N", "Al", "Al", "Al", "N", "N", "N", "Al", "Al", "Al", "N", "N", "N", "Al", "Al", "Al", "N", "N", "N", "Cd", "Cd", "Cd", "Cd", "Cd", "Cd", "Cd", "Cd", "Cd", "Cd", "Cd", "Cd"], "cartesian_positions_angstrom": [[0.018, 0.032, -15.357], [-1.535, 2.722, -15.357], [1.57, 2.722, -15.356], [3.126, 1.82, -12.849], [-3.086, 1.821, -12.849], [0.02, 1.821, -12.849], [1.554, 2.688, -10.253], [-1.552, 2.688, -10.253], [0.0, -0.002, -10.253], [0.001, 3.584, -9.662], [1.553, 0.894, -9.662], [3.107, 3.585, -9.662], [1.554, 0.897, -7.738], [0.001, 3.586, -7.738], [-1.552, 0.896, -7.738], [0.001, -0.0, -7.181], [1.554, 2.689, -7.181], [-1.552, 2.689, -7.181], [-1.552, 2.689, -5.26], [0.001, -0.0, -5.26], [1.554, 2.69, -5.26], [1.553, 0.896, -4.692], [-1.553, 0.896, -4.692], [-0.0, 3.586, -4.692], [1.553, 0.897, -2.781], [-1.553, 0.897, -2.781], [0.0, 3.586, -2.781], [-1.553, 2.69, -2.193], [0.0, 0.0, -2.193], [1.553, 2.69, -2.193], [-1.553, 2.69, -0.294], [0.0, 0.0, -0.294], [1.553, 2.69, -0.294], [1.553, 0.897, 0.294], [-1.553, 0.897, 0.294], [0.0, 3.586, 0.294], [1.553, 0.897, 2.193], [-1.553, 0.897, 2.193], [0.0, 3.586, 2.193], [-1.553, 2.69, 2.781], [0.0, 0.0, 2.781], [1.553, 2.69, 2.781], [-1.552, 2.689, 4.683], [0.001, 0.0, 4.683], [1.554, 2.69, 4.683], [1.554, 0.896, 5.271], [-1.553, 0.896, 5.271], [0.0, 3.586, 5.271], [-1.552, 0.897, 7.174], [0.0, 3.587, 7.174], [1.554, 0.898, 7.174], [-1.553, 2.69, 7.758], [0.001, 0.0, 7.758], [1.554, 2.691, 7.758], [-1.551, 2.688, 9.661], [0.002, 5.379, 9.661], [1.554, 2.689, 9.661], [0.0, 3.586, 10.223], [3.107, 3.585, 10.223], [-3.104, 3.585, 10.223], [3.107, 3.583, 12.429], [0.001, 3.583, 12.429], [-3.105, 3.583, 12.429], [-1.572, 2.692, 14.847], [4.64, 2.692, 14.848], [1.534, 2.692, 14.848], [1.522, 0.896, 17.35], [3.075, 3.587, 17.35], [-0.031, 3.586, 17.35], [-1.585, 2.69, 19.867], [4.627, 2.689, 19.867], [1.521, 2.689, 19.867]]}, "structure_relaxed_in_r2scan": {"lattice_angstrom": [[4.659, 2.69, 0.0], [-4.659, 2.69, 0.0], [-1.598, 1.009, 37.586]], "species": ["Cd", "Cd", "Cd", "Cd", "Cd", "Cd", "Al", "Al", "Al", "N", "N", "N", "Al", "Al", "Al", "N", "N", "N", "Al", "Al", "Al", "N", "N", "N", "Al", "Al", "Al", "N", "N", "N", "Al", "Al", "Al", "N", "N", "N", "Al", "Al", "Al", "N", "N", "N", "Al", "Al", "Al", "N", "N", "N", "Al", "Al", "Al", "N", "N", "N", "Al", "Al", "Al", "N", "N", "N", "Cd", "Cd", "Cd", "Cd", "Cd", "Cd", "Cd", "Cd", "Cd", "Cd", "Cd", "Cd"], "cartesian_positions_angstrom": [[0.027, -0.075, -15.327], [-1.526, 2.615, -15.327], [1.58, 2.615, -15.327], [3.129, 1.713, -12.817], [-3.082, 1.713, -12.817], [0.023, 1.713, -12.817], [1.552, 2.715, -10.284], [-1.554, 2.714, -10.284], [-0.001, 0.025, -10.284], [-0.001, 3.609, -9.666], [1.552, 0.92, -9.666], [3.105, 3.609, -9.666], [1.553, 0.912, -7.758], [-0.0, 3.601, -7.758], [-1.553, 0.912, -7.758], [-0.0, 0.014, -7.174], [1.553, 2.704, -7.174], [-1.553, 2.704, -7.174], [-1.553, 2.697, -5.268], [-0.0, 0.007, -5.268], [1.553, 2.697, -5.268], [1.553, 0.903, -4.686], [-1.553, 0.903, -4.686], [-0.0, 3.593, -4.686], [1.553, 0.897, -2.781], [-1.553, 0.897, -2.781], [0.0, 3.586, -2.781], [-1.553, 2.69, -2.193], [0.0, 0.0, -2.193], [1.553, 2.69, -2.193], [-1.553, 2.69, -0.294], [0.0, 0.0, -0.294], [1.553, 2.69, -0.294], [1.553, 0.897, 0.294], [-1.553, 0.897, 0.294], [0.0, 3.586, 0.294], [1.553, 0.897, 2.193], [-1.553, 0.897, 2.193], [0.0, 3.586, 2.193], [-1.553, 2.69, 2.781], [0.0, 0.0, 2.781], [1.553, 2.69, 2.781], [-1.554, 2.688, 4.69], [-0.001, -0.002, 4.69], [1.552, 2.688, 4.69], [1.552, 0.895, 5.268], [-1.554, 0.895, 5.268], [-0.001, 3.585, 5.268], [-1.555, 0.893, 7.18], [-0.002, 3.583, 7.18], [1.55, 0.893, 7.18], [-1.556, 2.686, 7.752], [-0.002, -0.004, 7.752], [1.551, 2.686, 7.752], [-1.556, 2.684, 9.669], [-0.004, 5.374, 9.669], [1.549, 2.684, 9.669], [-0.004, 3.581, 10.208], [3.102, 3.58, 10.208], [-3.11, 3.58, 10.208], [3.1, 3.583, 12.424], [-0.006, 3.583, 12.424], [-3.112, 3.583, 12.424], [-1.563, 2.68, 14.814], [4.649, 2.68, 14.814], [1.543, 2.68, 14.814], [1.539, 0.897, 17.262], [3.092, 3.587, 17.262], [-0.014, 3.587, 17.262], [-1.57, 2.695, 19.75], [4.641, 2.695, 19.75], [1.535, 2.695, 19.75]]}}, {"contact_face": "(10-10)", "contact_strains_percent": [4.7, -6.9], "area_angstrom2": 33.4, "formula": "Al36Cd20N36", "electron_barrier_eV": 3.86, "hole_barrier_eV": 1.75, "interface_energy_J_per_m2": 1.79, "rough_electron_barrier_at_the_opposite_face_eV": 2.18, "k_mesh": [6, 6, 1], "largest_force_eV_per_angstrom": 0.098, "relaxation_settled": true, "thickest_mixed_layer_angstrom": 0.0, "contact_atoms": 20, "contact_atoms_over_3.6_angstrom_from_the_semiconductors": 12, "structure_from_the_learned_potential": {"lattice_angstrom": [[6.212, 0.0, 0.0], [3.106, 5.38, 0.0], [-1.628, -2.712, 35.442]], "species": ["Cd", "Cd", "Cd", "Cd", "Cd", "Cd", "Al", "Al", "Al", "Al", "N", "N", "N", "N", "Al", "Al", "Al", "Al", "N", "N", "N", "N", "Al", "Al", "Al", "Al", "N", "N", "N", "N", "Al", "Al", "Al", "Al", "N", "N", "N", "N", "Al", "Al", "Al", "Al", "N", "N", "N", "N", "Al", "Al", "Al", "Al", "N", "N", "N", "N", "Al", "Al", "Al", "Al", "N", "N", "N", "N", "Al", "Al", "Al", "Al", "N", "N", "N", "N", "Al", "Al", "Al", "Al", "N", "N", "N", "N", "Cd", "Cd", "Cd", "Cd", "Cd", "Cd", "Cd", "Cd", "Cd", "Cd", "Cd", "Cd", "Cd", "Cd"], "cartesian_positions_angstrom": [[4.686, 2.73, -15.356], [1.58, 2.73, -15.356], [4.685, 4.507, -12.845], [7.791, 4.507, -12.845], [3.13, 1.816, -12.842], [6.235, 1.815, -12.842], [4.66, 2.688, -10.249], [1.554, 2.688, -10.25], [6.213, -0.002, -10.251], [3.107, -0.002, -10.25], [6.213, 3.585, -9.661], [3.107, 3.585, -9.661], [4.66, 0.895, -9.66], [1.554, 0.895, -9.66], [6.211, 3.586, -7.737], [3.106, 3.586, -7.737], [4.659, 0.896, -7.736], [1.553, 0.897, -7.736], [4.659, 2.689, -7.18], [1.552, 2.69, -7.18], [3.107, 5.378, -7.18], [6.212, 5.379, -7.179], [0.001, -0.001, -5.259], [7.766, 2.689, -5.259], [6.213, 5.379, -5.258], [4.66, 2.689, -5.259], [4.66, 0.896, -4.691], [6.212, 3.585, -4.691], [1.553, 0.896, -4.691], [3.106, 3.585, -4.691], [4.659, 0.897, -2.781], [6.212, 3.586, -2.781], [1.553, 0.897, -2.781], [3.106, 3.586, -2.781], [0.0, 0.0, -2.193], [7.765, 2.69, -2.193], [6.212, 5.38, -2.193], [4.659, 2.69, -2.193], [0.0, 0.0, -0.294], [7.765, 2.69, -0.294], [6.212, 5.38, -0.294], [4.659, 2.69, -0.294], [4.659, 0.897, 0.294], [6.212, 3.586, 0.294], [1.553, 0.897, 0.294], [3.106, 3.586, 0.294], [4.659, 0.897, 2.193], [6.212, 3.586, 2.193], [1.553, 0.897, 2.193], [3.106, 3.586, 2.193], [0.0, 0.0, 2.781], [7.765, 2.69, 2.781], [6.212, 5.38, 2.781], [4.659, 2.69, 2.781], [0.001, -0.0, 4.683], [7.766, 2.689, 4.683], [6.213, 5.379, 4.683], [4.66, 2.69, 4.683], [4.659, 0.896, 5.271], [6.212, 3.586, 5.271], [1.554, 0.896, 5.271], [3.106, 3.586, 5.271], [1.554, 0.897, 7.174], [4.659, 0.897, 7.174], [6.212, 3.586, 7.174], [3.106, 3.586, 7.174], [6.212, 5.379, 7.757], [3.106, 5.38, 7.757], [1.554, 2.689, 7.756], [4.659, 2.69, 7.756], [3.108, -0.001, 9.66], [0.002, -0.001, 9.66], [1.555, 2.689, 9.659], [4.66, 2.689, 9.659], [1.554, 0.896, 10.218], [4.66, 0.896, 10.218], [6.212, 3.585, 10.218], [3.107, 3.584, 10.218], [6.212, 3.604, 12.427], [3.106, 3.604, 12.427], [1.554, 0.914, 12.428], [4.66, 0.914, 12.428], [1.532, 2.711, 14.866], [4.638, 2.711, 14.866], [6.19, 5.402, 14.872], [3.084, 5.402, 14.872], [3.071, 2.736, 17.462], [6.177, 2.736, 17.462], [7.73, 5.425, 17.47], [4.624, 5.425, 17.47], [4.611, 2.711, 20.077], [1.505, 2.711, 20.077]]}, "structure_relaxed_in_r2scan": {"lattice_angstrom": [[6.212, 0.0, 0.0], [3.106, 5.38, 0.0], [-1.563, -2.209, 35.316]], "species": ["Cd", "Cd", "Cd", "Cd", "Cd", "Cd", "Al", "Al", "Al", "Al", "N", "N", "N", "N", "Al", "Al", "Al", "Al", "N", "N", "N", "N", "Al", "Al", "Al", "Al", "N", "N", "N", "N", "Al", "Al", "Al", "Al", "N", "N", "N", "N", "Al", "Al", "Al", "Al", "N", "N", "N", "N", "Al", "Al", "Al", "Al", "N", "N", "N", "N", "Al", "Al", "Al", "Al", "N", "N", "N", "N", "Al", "Al", "Al", "Al", "N", "N", "N", "N", "Al", "Al", "Al", "Al", "N", "N", "N", "N", "Cd", "Cd", "Cd", "Cd", "Cd", "Cd", "Cd", "Cd", "Cd", "Cd", "Cd", "Cd", "Cd", "Cd"], "cartesian_positions_angstrom": [[4.637, 2.692, -15.358], [1.531, 2.692, -15.358], [4.633, 4.527, -12.81], [7.739, 4.527, -12.81], [3.081, 1.838, -12.812], [6.187, 1.838, -12.812], [4.666, 2.697, -10.281], [1.56, 2.697, -10.281], [6.219, 0.007, -10.281], [3.113, 0.007, -10.281], [6.218, 3.594, -9.664], [3.112, 3.594, -9.664], [4.666, 0.904, -9.664], [1.56, 0.904, -9.664], [6.216, 3.592, -7.756], [3.111, 3.592, -7.756], [4.664, 0.902, -7.756], [1.558, 0.902, -7.756], [4.663, 2.695, -7.173], [1.557, 2.695, -7.173], [3.11, 5.385, -7.173], [6.216, 5.385, -7.173], [0.002, 0.003, -5.268], [7.767, 2.693, -5.268], [6.214, 5.383, -5.268], [4.661, 2.693, -5.268], [4.661, 0.899, -4.686], [6.214, 3.589, -4.686], [1.555, 0.899, -4.686], [3.108, 3.589, -4.686], [4.659, 0.897, -2.781], [6.212, 3.586, -2.781], [1.553, 0.897, -2.781], [3.106, 3.586, -2.781], [0.0, 0.0, -2.193], [7.765, 2.69, -2.193], [6.212, 5.38, -2.193], [4.659, 2.69, -2.193], [0.0, 0.0, -0.294], [7.765, 2.69, -0.294], [6.212, 5.38, -0.294], [4.659, 2.69, -0.294], [4.659, 0.897, 0.294], [6.212, 3.586, 0.294], [1.553, 0.897, 0.294], [3.106, 3.586, 0.294], [4.659, 0.897, 2.193], [6.212, 3.586, 2.193], [1.553, 0.897, 2.193], [3.106, 3.586, 2.193], [0.0, 0.0, 2.781], [7.765, 2.69, 2.781], [6.212, 5.38, 2.781], [4.659, 2.69, 2.781], [-0.002, 0.002, 4.69], [7.763, 2.692, 4.69], [6.21, 5.381, 4.69], [4.657, 2.692, 4.69], [4.657, 0.899, 5.266], [6.21, 3.588, 5.266], [1.551, 0.899, 5.266], [3.104, 3.588, 5.266], [1.549, 0.901, 7.177], [4.655, 0.901, 7.177], [6.208, 3.591, 7.177], [3.102, 3.591, 7.177], [6.208, 5.384, 7.749], [3.102, 5.384, 7.749], [1.549, 2.694, 7.749], [4.655, 2.694, 7.749], [3.101, 0.008, 9.665], [-0.005, 0.008, 9.665], [1.548, 2.697, 9.664], [4.654, 2.697, 9.665], [1.548, 0.905, 10.205], [4.654, 0.905, 10.205], [6.207, 3.594, 10.205], [3.101, 3.594, 10.205], [6.198, 3.603, 12.426], [3.092, 3.603, 12.426], [1.539, 0.913, 12.426], [4.645, 0.913, 12.426], [1.531, 2.793, 14.882], [4.637, 2.793, 14.882], [6.19, 5.483, 14.883], [3.084, 5.483, 14.883], [3.07, 2.266, 17.437], [6.176, 2.266, 17.437], [7.729, 4.954, 17.437], [4.623, 4.954, 17.437], [4.624, 3.172, 19.963], [1.518, 3.172, 19.963]]}}, {"contact_face": "(0001)", "contact_strains_percent": [4.7, 4.7], "area_angstrom2": 58.5, "formula": "Al63Cd49N63", "electron_barrier_eV": 3.89, "hole_barrier_eV": 1.71, "interface_energy_J_per_m2": 1.82, "rough_electron_barrier_at_the_opposite_face_eV": 1.72, "k_mesh": [4, 4, 1], "largest_force_eV_per_angstrom": 0.096, "relaxation_settled": true, "thickest_mixed_layer_angstrom": 0.0, "contact_atoms": 49, "contact_atoms_over_3.6_angstrom_from_the_semiconductors": 35, "structure_from_the_learned_potential": {"lattice_angstrom": [[6.212, 5.38, 0.0], [-7.765, 2.69, 0.0], [4.114, 1.166, 40.562]], "species": ["Cd", "Cd", "Cd", "Cd", "Cd", "Cd", "Cd", "Cd", "Cd", "Cd", "Cd", "Cd", "Cd", "Cd", "Al", "Al", "Al", "Al", "Al", "Al", "Al", "N", "N", "N", "N", "N", "N", "N", "Al", "Al", "Al", "Al", "Al", "Al", "Al", "N", "N", "N", "N", "N", "N", "N", "Al", "Al", "Al", "Al", "Al", "Al", "Al", "N", "N", "N", "N", "N", "N", "N", "Al", "Al", "Al", "Al", "Al", "Al", "Al", "N", "N", "N", "N", "N", "N", "N", "Al", "Al", "Al", "Al", "Al", "Al", "Al", "N", "N", "N", "N", "N", "N", "N", "Al", "Al", "Al", "Al", "Al", "Al", "Al", "N", "N", "N", "N", "N", "N", "N", "Al", "Al", "Al", "Al", "Al", "Al", "Al", "N", "N", "N", "N", "N", "N", "N", "Al", "Al", "Al", "Al", "Al", "Al", "Al", "N", "N", "N", "N", "N", "N", "N", "Al", "Al", "Al", "Al", "Al", "Al", "Al", "N", "N", "N", "N", "N", "N", "N", "Cd", "Cd", "Cd", "Cd", "Cd", "Cd", "Cd", "Cd", "Cd", "Cd", "Cd", "Cd", "Cd", "Cd", "Cd", "Cd", "Cd", "Cd", "Cd", "Cd", "Cd", "Cd", "Cd", "Cd", "Cd", "Cd", "Cd", "Cd", "Cd", "Cd", "Cd", "Cd", "Cd", "Cd", "Cd"], "cartesian_positions_angstrom": [[-1.547, 6.28, -15.514], [-4.427, 5.156, -15.434], [0.466, 1.272, -15.429], [0.875, 4.353, -15.435], [-4.869, 2.074, -15.389], [-1.978, 3.193, -15.394], [3.757, 5.513, -15.39], [0.176, 6.104, -12.959], [-2.566, 4.874, -12.961], [5.502, 5.174, -12.956], [-0.206, 2.804, -12.885], [-5.426, 3.803, -12.884], [2.534, 4.164, -12.884], [-3.105, 1.8, -12.82], [1.555, 2.688, -10.255], [-1.565, 2.685, -10.249], [-4.646, 2.679, -10.25], [3.11, 5.392, -10.25], [6.206, 5.369, -10.245], [-0.001, 5.391, -10.244], [-3.091, 5.376, -10.24], [-6.214, 3.58, -9.678], [3.114, 3.583, -9.676], [0.0, 3.591, -9.678], [-1.551, 0.898, -9.653], [1.556, 6.274, -9.652], [-3.106, 3.585, -9.651], [-1.551, 6.275, -9.639], [-6.211, 3.584, -7.741], [3.108, 3.587, -7.74], [-0.002, 3.588, -7.74], [-1.552, 0.897, -7.732], [-3.106, 3.586, -7.731], [1.554, 6.275, -7.732], [-1.552, 6.276, -7.725], [1.553, 2.689, -7.192], [-4.66, 2.689, -7.182], [3.107, 5.377, -7.181], [-1.551, 2.69, -7.182], [0.002, 0.002, -7.18], [-3.108, 5.38, -7.18], [0.002, 5.376, -7.179], [-4.659, 2.69, -5.259], [-3.107, 5.379, -5.258], [-1.551, 2.69, -5.259], [0.002, 5.378, -5.258], [0.002, 0.001, -5.259], [1.554, 2.689, -5.264], [3.107, 5.378, -5.259], [-6.211, 3.587, -4.692], [3.105, 3.585, -4.693], [-3.106, 3.585, -4.693], [-1.553, 6.276, -4.694], [-1.553, 0.896, -4.693], [0.002, 3.584, -4.693], [1.554, 6.276, -4.693], [-6.212, 3.586, -2.781], [3.106, 3.586, -2.781], [-3.106, 3.586, -2.781], [-1.553, 6.276, -2.781], [-1.553, 0.897, -2.781], [0.0, 3.586, -2.781], [1.553, 6.276, -2.781], [-4.659, 2.69, -2.193], [-3.106, 5.38, -2.193], [-1.553, 2.69, -2.193], [0.0, 5.38, -2.193], [0.0, 0.0, -2.193], [1.553, 2.69, -2.193], [3.106, 5.38, -2.193], [-4.659, 2.69, -0.294], [-3.106, 5.38, -0.294], [-1.553, 2.69, -0.294], [0.0, 5.38, -0.294], [0.0, 0.0, -0.294], [1.553, 2.69, -0.294], [3.106, 5.38, -0.294], [-6.212, 3.586, 0.294], [3.106, 3.586, 0.294], [-3.106, 3.586, 0.294], [-1.553, 6.276, 0.294], [-1.553, 0.897, 0.294], [0.0, 3.586, 0.294], [1.553, 6.276, 0.294], [-6.212, 3.586, 2.193], [3.106, 3.586, 2.193], [-3.106, 3.586, 2.193], [-1.553, 6.276, 2.193], [-1.553, 0.897, 2.193], [0.0, 3.586, 2.193], [1.553, 6.276, 2.193], [-4.659, 2.69, 2.781], [-3.106, 5.38, 2.781], [-1.553, 2.69, 2.781], [0.0, 5.38, 2.781], [0.0, 0.0, 2.781], [1.553, 2.69, 2.781], [3.106, 5.38, 2.781], [-4.658, 2.69, 4.683], [-3.105, 5.379, 4.684], [-1.552, 2.69, 4.684], [0.001, 5.38, 4.683], [0.001, 0.0, 4.684], [1.554, 2.69, 4.684], [3.107, 5.379, 4.683], [-6.212, 3.586, 5.272], [3.106, 3.586, 5.272], [-3.106, 3.585, 5.272], [-1.553, 6.276, 5.272], [-1.553, 0.896, 5.272], [0.001, 3.586, 5.271], [1.554, 6.276, 5.272], [-1.552, 6.276, 7.174], [1.554, 6.276, 7.174], [0.001, 3.586, 7.174], [-3.106, 3.587, 7.174], [3.106, 3.587, 7.174], [-6.211, 3.586, 7.174], [-1.552, 0.897, 7.174], [1.554, 2.69, 7.759], [-1.552, 2.69, 7.759], [-4.659, 2.689, 7.759], [6.212, 5.38, 7.759], [0.001, 5.379, 7.76], [-3.106, 5.38, 7.758], [3.106, 5.38, 7.76], [1.555, 2.688, 9.662], [-3.105, 5.379, 9.661], [0.001, 0.0, 9.662], [-1.551, 2.688, 9.662], [-4.659, 2.688, 9.662], [0.003, 5.378, 9.663], [3.108, 5.38, 9.664], [-1.552, 6.275, 10.216], [-3.106, 3.585, 10.217], [0.002, 3.585, 10.22], [-6.212, 3.585, 10.22], [3.107, 3.586, 10.22], [-1.552, 0.897, 10.223], [1.554, 6.275, 10.226], [-3.11, 3.577, 12.422], [-1.54, 6.276, 12.419], [3.09, 3.597, 12.43], [-0.01, 3.58, 12.432], [-1.55, 0.884, 12.437], [-6.21, 3.597, 12.434], [1.561, 6.278, 12.442], [-1.58, 4.451, 14.817], [-4.668, 4.534, 14.85], [4.711, 4.484, 14.844], [-3.139, 1.81, 14.903], [0.014, 7.15, 14.878], [1.547, 4.457, 14.908], [-0.017, 1.769, 14.921], [-1.414, 4.934, 17.627], [1.036, 2.963, 17.493], [1.463, 6.087, 17.437], [-4.269, 3.709, 17.574], [3.851, 4.081, 17.556], [-1.807, 1.849, 17.509], [-7.248, 2.601, 17.484], [-0.304, 6.325, 20.062], [2.116, 4.382, 20.053], [-3.632, 2.064, 20.046], [-3.198, 5.15, 20.114], [5.006, 5.535, 20.053], [-0.734, 3.231, 20.091], [-6.088, 3.996, 20.071], [-1.419, 4.89, 22.621], [1.02, 2.971, 22.645], [1.454, 6.036, 22.575], [-4.318, 3.746, 22.592], [3.896, 4.13, 22.608], [-1.86, 1.819, 22.58], [-7.194, 2.591, 22.6]]}, "structure_relaxed_in_r2scan": {"lattice_angstrom": [[6.212, 5.38, 0.0], [-7.765, 2.69, 0.0], [4.183, 1.061, 40.822]], "species": ["Cd", "Cd", "Cd", "Cd", "Cd", "Cd", "Cd", "Cd", "Cd", "Cd", "Cd", "Cd", "Cd", "Cd", "Al", "Al", "Al", "Al", "Al", "Al", "Al", "N", "N", "N", "N", "N", "N", "N", "Al", "Al", "Al", "Al", "Al", "Al", "Al", "N", "N", "N", "N", "N", "N", "N", "Al", "Al", "Al", "Al", "Al", "Al", "Al", "N", "N", "N", "N", "N", "N", "N", "Al", "Al", "Al", "Al", "Al", "Al", "Al", "N", "N", "N", "N", "N", "N", "N", "Al", "Al", "Al", "Al", "Al", "Al", "Al", "N", "N", "N", "N", "N", "N", "N", "Al", "Al", "Al", "Al", "Al", "Al", "Al", "N", "N", "N", "N", "N", "N", "N", "Al", "Al", "Al", "Al", "Al", "Al", "Al", "N", "N", "N", "N", "N", "N", "N", "Al", "Al", "Al", "Al", "Al", "Al", "Al", "N", "N", "N", "N", "N", "N", "N", "Al", "Al", "Al", "Al", "Al", "Al", "Al", "N", "N", "N", "N", "N", "N", "N", "Cd", "Cd", "Cd", "Cd", "Cd", "Cd", "Cd", "Cd", "Cd", "Cd", "Cd", "Cd", "Cd", "Cd", "Cd", "Cd", "Cd", "Cd", "Cd", "Cd", "Cd", "Cd", "Cd", "Cd", "Cd", "Cd", "Cd", "Cd", "Cd", "Cd", "Cd", "Cd", "Cd", "Cd", "Cd"], "cartesian_positions_angstrom": [[-1.568, 6.315, -15.49], [-4.456, 5.183, -15.457], [0.452, 1.297, -15.467], [0.845, 4.369, -15.463], [-4.887, 2.039, -15.396], [-2.052, 3.242, -15.428], [3.753, 5.547, -15.418], [0.134, 6.02, -12.945], [-2.674, 4.969, -12.956], [5.574, 5.264, -12.949], [-0.232, 2.872, -12.902], [-5.47, 3.776, -12.893], [2.557, 4.165, -12.865], [-3.108, 1.821, -12.784], [1.552, 2.694, -10.277], [-1.572, 2.674, -10.262], [-4.641, 2.682, -10.261], [3.106, 5.388, -10.263], [6.199, 5.365, -10.267], [-0.003, 5.402, -10.27], [-3.088, 5.367, -10.259], [-6.215, 3.582, -9.69], [3.115, 3.579, -9.679], [-0.006, 3.594, -9.693], [-1.552, 0.892, -9.652], [1.556, 6.276, -9.653], [-3.103, 3.583, -9.648], [-1.554, 6.276, -9.647], [-6.213, 3.584, -7.758], [3.11, 3.584, -7.754], [-0.002, 3.589, -7.76], [-1.552, 0.895, -7.743], [-3.104, 3.585, -7.74], [1.554, 6.275, -7.743], [-1.552, 6.276, -7.743], [1.552, 2.69, -7.19], [-4.662, 2.691, -7.176], [3.107, 5.375, -7.176], [-1.549, 2.69, -7.176], [0.003, 0.001, -7.174], [-3.106, 5.379, -7.172], [0.001, 5.377, -7.175], [-4.66, 2.69, -5.263], [-3.106, 5.38, -5.262], [-1.551, 2.69, -5.263], [0.0, 5.378, -5.263], [0.002, 0.0, -5.263], [1.553, 2.69, -5.27], [3.106, 5.378, -5.263], [-6.211, 3.588, -4.692], [3.104, 3.585, -4.692], [-3.105, 3.586, -4.692], [-1.552, 6.276, -4.691], [-1.553, 0.896, -4.692], [0.002, 3.585, -4.692], [1.553, 6.276, -4.692], [-6.212, 3.586, -2.781], [3.106, 3.586, -2.781], [-3.106, 3.586, -2.781], [-1.553, 6.276, -2.781], [-1.553, 0.897, -2.781], [0.0, 3.586, -2.781], [1.553, 6.276, -2.781], [-4.659, 2.69, -2.193], [-3.106, 5.38, -2.193], [-1.553, 2.69, -2.193], [0.0, 5.38, -2.193], [0.0, 0.0, -2.193], [1.553, 2.69, -2.193], [3.106, 5.38, -2.193], [-4.659, 2.69, -0.294], [-3.106, 5.38, -0.294], [-1.553, 2.69, -0.294], [0.0, 5.38, -0.294], [0.0, 0.0, -0.294], [1.553, 2.69, -0.294], [3.106, 5.38, -0.294], [-6.212, 3.586, 0.294], [3.106, 3.586, 0.294], [-3.106, 3.586, 0.294], [-1.553, 6.276, 0.294], [-1.553, 0.897, 0.294], [0.0, 3.586, 0.294], [1.553, 6.276, 0.294], [-6.212, 3.586, 2.193], [3.106, 3.586, 2.193], [-3.106, 3.586, 2.193], [-1.553, 6.276, 2.193], [-1.553, 0.897, 2.193], [0.0, 3.586, 2.193], [1.553, 6.276, 2.193], [-4.659, 2.69, 2.781], [-3.106, 5.38, 2.781], [-1.553, 2.69, 2.781], [0.0, 5.38, 2.781], [0.0, 0.0, 2.781], [1.553, 2.69, 2.781], [3.106, 5.38, 2.781], [-4.661, 2.691, 4.686], [-3.108, 5.381, 4.686], [-1.555, 2.691, 4.686], [-0.002, 5.381, 4.686], [-0.002, 0.001, 4.686], [1.551, 2.691, 4.686], [3.104, 5.381, 4.685], [-6.214, 3.588, 5.262], [3.104, 3.588, 5.262], [-3.108, 3.587, 5.262], [-1.555, 6.278, 5.262], [-1.555, 0.898, 5.262], [-0.002, 3.588, 5.262], [1.551, 6.277, 5.262], [-1.556, 6.278, 7.168], [1.549, 6.278, 7.167], [-0.003, 3.589, 7.168], [-3.11, 3.588, 7.168], [3.102, 3.589, 7.168], [-6.216, 3.588, 7.168], [-1.557, 0.899, 7.168], [1.55, 2.692, 7.741], [-1.557, 2.692, 7.741], [-4.664, 2.691, 7.742], [6.207, 5.382, 7.742], [-0.004, 5.382, 7.742], [-3.11, 5.382, 7.74], [3.102, 5.383, 7.743], [1.549, 2.694, 9.65], [-3.112, 5.383, 9.648], [-0.008, 0.005, 9.651], [-1.558, 2.694, 9.65], [-4.667, 2.692, 9.651], [-0.004, 5.383, 9.651], [3.1, 5.386, 9.653], [-1.559, 6.279, 10.192], [-3.114, 3.59, 10.19], [-0.003, 3.59, 10.195], [-6.22, 3.59, 10.197], [3.103, 3.592, 10.195], [-1.559, 0.904, 10.199], [1.546, 6.28, 10.201], [-3.107, 3.582, 12.403], [-1.555, 6.286, 12.404], [3.091, 3.606, 12.412], [0.002, 3.598, 12.415], [-1.568, 0.919, 12.424], [-6.235, 3.602, 12.415], [1.554, 6.293, 12.428], [-1.576, 4.458, 14.86], [-4.669, 4.57, 14.913], [4.727, 4.531, 14.893], [-3.162, 1.84, 14.989], [0.008, 7.158, 14.93], [1.56, 4.48, 14.97], [-0.036, 1.799, 14.986], [-1.433, 4.962, 17.726], [1.026, 2.982, 17.605], [1.418, 6.097, 17.53], [-4.224, 3.707, 17.667], [3.823, 4.102, 17.646], [-1.794, 1.842, 17.655], [-7.259, 2.633, 17.574], [-0.292, 6.308, 20.229], [2.098, 4.37, 20.226], [-3.609, 2.031, 20.206], [-3.186, 5.123, 20.284], [5.017, 5.478, 20.208], [-0.748, 3.212, 20.268], [-6.07, 3.982, 20.234], [-1.352, 4.843, 22.862], [1.051, 2.934, 22.862], [1.501, 6.024, 22.799], [-4.257, 3.696, 22.822], [3.923, 4.082, 22.836], [-1.816, 1.773, 22.809], [-7.165, 2.562, 22.817]]}}], "run_times": ["structure search with the learned potential PET-MAD, 3 runs (72 to 175 atoms): 426 to 862 s each on 16 vCPUs (AMD EPYC).", "r²SCAN relaxation in our DFT code, 3 runs (72 to 175 atoms): 148 to 373 s each on 16 vCPUs (AMD EPYC).", "r²SCAN single point in our DFT code (72 atoms): 129 s on 16 vCPUs (AMD EPYC).", "r²SCAN single point in our DFT code, 2 runs (92 to 175 atoms): 123 to 274 s each on 16 vCPUs (AMD EPYC)."]}